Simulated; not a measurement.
{"formula": "Rh2PdAl8", "space_group": "P-1", "property": "plasma frequency and Fermi velocity", "method": {"name": "r²SCAN", "program": "The DFT code and BoltzTraP2 26.3.1", "known_error": "In our tests on 28 metals, its plasma frequencies missed the measured ones by 13% in the median and were mostly too high, most of all in the magnets Fe and FeSn, at 1.7 and 2.6 times the measured."}, "notes": ["BoltzTraP2 interpolated the bands from 16010 irreducible k-points. The sums over the Fermi surface are at 300 K, without spin–orbit coupling. The plasma frequency is Drude's, unscreened. All electrons are taken to have one mean free path λ, which isn't calculated. Correlations that make electrons heavier are left out.", "The remaining notes are on the crystal's structure and ground state.", "The crystal's structure is within 0.1 Å of space group C2/m."], "values": {"plasma_frequency_eV": 4.85, "rms_fermi_velocity_1e5_m_per_s": 6.59, "resistivity_times_mean_free_path_1e-16_ohm_m2": 14.5, "lowest_plasma_frequency_eV": 3.76, "highest_plasma_frequency_eV": 5.38, "resistivity_times_mean_free_path_along_best_axis_1e-16_ohm_m2": 11.5, "resistivity_times_mean_free_path_along_worst_axis_1e-16_ohm_m2": 23.2}, "structure": {"cell": {"a": 4.724, "b": 5.19, "c": 7.632, "alpha": 69.57, "beta": 72.04, "gamma": 89.06}, "sites": [["Rh", "2i", 0.3394, 0.3377, 0.3244], ["Pd", "1a", 0, 0, 0], ["Al", "2i", 0.1726, 0.4339, 0.6422], ["Al", "2i", 0.1803, 0.9232, 0.6444], ["Al", "2i", 0.252, 0.438, -0.0008], ["Al", "2i", 0.3972, 0.8954, 0.2084]], "relaxed_in": "r²SCAN", "starting_structure": "a calculated one from the Alexandria database"}, "ground_state": {"method": "r²SCAN", "program": "dft", "energy_above_hull_meV_per_atom": 101, "magnetic_order": "none"}, "notes_on_the_results": {"notes": ["The plasma frequency is 5.38 eV at 17° from a, 5.23 at 16° from the normal to the ab plane and 3.76 at 4° from b, with a root mean square of 4.85. On their own k-mesh, these sums have 0.31 states per eV and atom at the Fermi level.", "The resistivity times λ is 11.5 × 10⁻¹⁶ Ω m² at 7° from a, 13.1 at 6° from the normal to the ab plane and 23.2 at 3° from b, with a harmonic mean of 14.5."]}, "run_times": {"this_property": ["r²SCAN single point with band energies, 22 runs (11 atoms, 280 k-points): from 9 s (bands at 242 k-points) to 30 s (bands at 1,601 k-points) on 16 vCPUs, summing to 6.8 min.", "BoltzTraP2, band interpolation and Boltzmann transport, 3 runs (11 atoms, 5 bands): from 7 s (242 irreducible k-points) to 17 s (1,802 irreducible k-points) on 4 vCPUs (Intel Xeon), summing to 32 s.", "BoltzTraP2, band interpolation and Boltzmann transport, 2 runs (11 atoms, 5 bands): 60 s (5,356 irreducible k-points) and 16 min (16,010 irreducible k-points) on 32 vCPUs.", "Together these used 11 vCPU-hours."]}}